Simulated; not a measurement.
{"formula": "Y2CF2", "space_group": "P-3m1", "property": "effective masses", "method": {"name": "r²SCAN without spin–orbit coupling or phonons, as the bare bands' conductivity masses, averaged over each edge's carriers at 300 K", "program": "The DFT code and BoltzTraP2 26.3.1", "known_error": "In our tests against HSE06 with spin–orbit coupling, r²SCAN's mean masses were 8% off for the electrons of 12 semiconductors and 13% off for the holes of nine, which were mostly too light."}, "notes": ["A carrier's mass is the harmonic mean over directions.", "The distance to the next band is the least at one k-point, among the states within 0.1 eV of the edge.", "The remaining notes are on the crystal's structure and ground state.", "The gap in r²SCAN is typically 20 to 30% too narrow, by our tests."], "structure": {"cell": {"a": 3.664, "c": 6.322}, "sites": [["Y", "2d", "1/3", "2/3", 0.2141], ["C", "1a", 0, 0, 0], ["F", "2d", "1/3", "2/3", 0.6127]], "relaxed_in": "r²SCAN", "starting_structure": "a calculated one from the Open Quantum Materials Database"}, "values": {"electron_mass_mₑ": 0.59, "electron_masses_by_direction_mₑ": {"in the ab plane": 0.5, "along c": 0.94}, "electron_density_of_states_mass_mₑ": 1.5, "effective_density_of_conduction_states_at_300_K_per_cm3": 4.4e+19, "conduction_bottom_at": "M", "distance_to_the_next_conduction_band_eV": 2.84, "hole_mass_mₑ": 2.6, "hole_masses_by_direction_mₑ": {"in the ab plane": 1.8, "along c": 20}, "hole_density_of_states_mass_mₑ": 8.6, "effective_density_of_valence_states_at_300_K_per_cm3": 6.3e+20, "valence_top_at": "A", "distance_to_the_next_valence_band_eV": 0.0}, "ground_state": {"method": "r²SCAN", "program": "dft", "energy_above_hull_meV_per_atom": 0, "magnetic_order": "none"}, "notes_on_the_results": {"notes": ["Two bands meet at the valence top."]}, "run_times": {"this_property": ["r²SCAN single point with band energies, 6 runs (5 atoms, 196 k-points): from 3 s (bands at 1 k-point) to 11 s (bands at 320 k-points) on 4 vCPUs (AMD EPYC), summing to 45 s.", "BoltzTraP2, band interpolation and Boltzmann transport (5 atoms, 3 bands, 587 irreducible k-points): 17 s on 4 vCPUs (AMD EPYC).", "Together these used 4.1 vCPU-minutes."]}}